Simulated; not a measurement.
{"formula": "Sr3V2O8", "space_group": "R-3m", "property": "electric field gradients and quadrupole couplings", "method": {"name": "r²SCAN", "program": "dft", "known_error": "In our tests on 74 crystals, 83 quadrupole couplings of various elements lay typically 10% from the measured ones, and within 25% four times in five, though small ones can be far off."}, "notes": ["The gradients are for atoms at rest. Vzz is the tensor's principal value of largest size. A coupling is the size of eQVzz/h, for the isotope's tabulated quadrupole moment Q (Stone, IAEA, INDC(NDS)-0833, 2021). A site's number counts its element's sites in the structure's order.", "The remaining notes are on the crystal's structure and ground state.", "In our tests on thirteen oxides of pentavalent V, the gap in r²SCAN was from 13% narrower than the measured one to 30% wider, and more often wider."], "structure": {"cell": {"a": 5.609, "c": 20.119}, "sites": [["Sr", "3a", 0, 0, 0], ["Sr", "6c", 0, 0, 0.202], ["V", "6c", 0, 0, 0.4061], ["O", "6c", 0, 0, 0.3219], ["O", "18h", 0.1659, 0.8341, 0.5652]], "relaxed_in": "r²SCAN", "starting_structure": "a calculated one from the Open Quantum Materials Database"}, "values": {"sites": {"Sr1": {"Vzz_1e21_V_per_m2": -12.2, "asymmetry": 0.0, "isotope": "87Sr", "quadrupole_coupling_size_MHz": 90.0, "highest_NQR_line_MHz": 15.0}, "Sr2": {"Vzz_1e21_V_per_m2": -10.1, "asymmetry": 0.0, "isotope": "87Sr", "quadrupole_coupling_size_MHz": 74.2, "highest_NQR_line_MHz": 12.4}, "V": {"Vzz_1e21_V_per_m2": -0.84, "asymmetry": 0.0, "Vzz_axis": "along c (towards a neighbouring O)", "isotope": "51V", "quadrupole_coupling_size_MHz": 1.06, "highest_NQR_line_MHz": 0.226}, "O1": {"Vzz_1e21_V_per_m2": 0.79, "asymmetry": 0.0, "isotope": "17O", "quadrupole_coupling_size_MHz": 0.487, "highest_NQR_line_MHz": 0.146}, "O2": {"Vzz_1e21_V_per_m2": -1.92, "asymmetry": 0.26, "isotope": "17O", "quadrupole_coupling_size_MHz": 1.19, "highest_NQR_line_MHz": 0.352}}}, "ground_state": {"method": "r²SCAN", "program": "dft", "energy_above_hull_meV_per_atom": 0, "magnetic_order": "none"}, "notes_on_the_results": {"notes": ["Among the atoms of V, Vzz lies along 2 different directions.", "By Löwdin's projections, V's d orbitals hold 3.30 electrons, and dxy + dx²−y² − (dxz + dyz)/2 − dz² is −0.03, with z along the axis of Vzz. These counts move charge from anions to cations, so they compare only between sites with like neighbours, and to about 0.03 electron. A positive imbalance makes Vzz more positive, but uneven p orbitals, which aren't counted, often outweigh it.", "The remaining notes are on the crystal's structure and ground state.", "The crystal's relaxation began in space group C2 with 13 atoms in the primitive cell, and ended within 0.03 Å of the higher symmetry of space group R-3m."]}, "run_times": {"this_property": ["r²SCAN single point with electric field gradients (13 atoms, 240 k-points): 22 s on 4 vCPUs (AMD EPYC).", "r²SCAN single point (13 atoms, 240 k-points): 29 s on 4 vCPUs (AMD EPYC).", "Together these used 3.4 vCPU-minutes."]}}